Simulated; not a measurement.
{"title": "Co-reactant's ligand exchange, on α-cristobalite SiO₂(101) with 4.9 single silanols per nm²: first AlMe₃ monomer binds at O–H and loses Me as CH₄; and in this step AcOH replaces the grafted group's Me with OAc, releasing CH₄", "sort": "co-reactant's ligand exchange", "process": "Steps of this sort occur in a co-reactant's half-cycle of atomic layer deposition. These molecules and this surface are one of many combinations that were calculated for comparison, and need not be a working process.", "equation": "O–AlMe₂* + AcOH → O–AlMe(OAc)* + CH₄", "notation": "A star marks what is bound to the surface. The atoms before a grafted atom count the surface's hydrogens that its ligands have taken, and it may be bonded to more. Me is methyl.", "surface": "α-cristobalite SiO₂(101) with 4.9 single silanols per nm², carrying the product of O–H* + AlMe₃ → O–AlMe₂* + CH₄. Its Al atom is bonded to one O and one OH of the face's own", "molecules": ["AlMe₃, trimethylaluminium (TMA)", "AcOH, acetic acid", "CH₄, methane"], "series": [{"series": "on α-cristobalite SiO₂(101) with 4.9 single silanols per nm²: first MMe₃ binds at O–H and loses Me as CH₄; and in this step AcOH replaces the grafted group's Me with OAc, releasing CH₄", "what_changes": "the central atom M", "here": "Al"}, {"series": "on α-cristobalite SiO₂(101) with 4.9 single silanols per nm²: first AlL₃ binds at O–H and loses L as HL; and in this step AcOH replaces the grafted group's L with OAc, releasing HL", "what_changes": "the ligand L", "here": "Me"}, {"series": "on α-cristobalite SiO₂(101) with 4.9 single silanols per nm²: first a precursor of Al binds at O–H and loses Me as CH₄; and in this step AcOH replaces the grafted group's Me with OAc, releasing CH₄", "what_changes": "the rest of the precursor", "here": "AlMe₃ monomer"}, {"series": "on α-cristobalite SiO₂(101) with 4.9 single silanols per nm²: first AlMe₃ monomer binds at O–H and loses Me as CH₄; and in this step HY replaces the grafted group's Me with Y, releasing CH₄", "what_changes": "the molecule HY", "here": "AcOH"}], "method": {"slab": "The slab was cut from the bulk crystal, with two sheets of tetrahedra. Its lowest layers are held at the bulk's places, and their cut bonds are capped with H. Its top was annealed with the learned potential PET-MAD-S 1.6, and r²SCAN+rVV10 then chose among several forms. The cell has r²SCAN+rVV10's own lattice constants. For this record DFT relaxed all but the 40 held atoms of the slab's 120 (AlSi₃₂C₂H₂₁O₆₄), in a periodic cell of 12.86 by 12.86 Å at 99° (1.63 nm²) that is 27.5 Å high. Any DFT that went into making the slab beforehand, as for its lattice constants, was done in our DFT code, another plane-wave PAW code.", "dft": "Plane-wave PAW DFT in VASP 6.6.1, with a cutoff of 500 eV, the Γ point alone, Gaussian smearing of 0.01 eV and a dipole correction. Each gas is one molecule in a box, at the same cutoff. The PAW datasets are VASP's Al, C_GW_new, H_GW, O_GW_new and Si, whose projectors are applied in real space on slabs. Structures were converged on r²SCAN+rVV10's own forces, to 0.03 eV/Å unless a doubt says otherwise, by our optimiser, in which a learned potential only chooses the next point. Each energy is then a single point from a fresh start, with its total moment held at a whole number. Where a closed shell on a slab had orbitals that polarise easily, or a narrow gap, a start with opposed moments was tried too, and a triplet if that won, if the gap was narrow or, in r²SCAN+rVV10, if one atom had filled and empty levels close together. A molecule with a small gap was tried at other total moments. Other methods began from r²SCAN+rVV10's moments, and on a slab kept an open shell's total. The lowest state is given, and that search can miss a lower one. The values in HSE06-D3(BJ), rev-vdW-DF2 and RPBE are such single points on r²SCAN+rVV10's structures, and not those methods' own minima or saddles. RPBE has no dispersion term, so can put a state that dispersion binds, as it does a large adsorbed molecule, far too high. Short launches in RPBE start each run, seed its spins, and print the charges of r²SCAN+rVV10's orbitals, which they then hold still. Their energies and forces, of which VASP can warn, aren't used.", "search": "Paths were searched with the potential PET-MAD (PET-MAD-S 1.6, learned from r²SCAN without spin), with D3(BJ) added. From 4 choices of reacting atoms it relaxed 224 poses with the bonds half made, tried to climb from 32 of them to saddles, and drove the bonds from 20 other starts, and found 39 paths, repeats included. The choices were of these sorts: at the grafted Al, with the molecule's hydrogen going straight to the Me; at the grafted Al, with the acid's other oxygen binding. A second learned potential made 174 further searches for saddles and relaxed 200 poses of the adsorbed gas. The path that is given began as the second potential's proposal. 8 of the lowest paths were then tried in DFT. The record gives one that runs downhill from the gas if there is one, and otherwise the lowest, preferring those without side reactions. Each saddle has a negative curvature in DFT, and was followed down on both sides. A lower path, or another reaction altogether, may exist. Any barrier between the gas and the path's start wasn't searched for in DFT.", "clusters": "A value “on a cluster” is the slab's in HSE06-D3(BJ), plus the named method's less HSE06-D3(BJ)'s on C4H19AlO5Si2, which is cut from each structure around the reacting atoms, with H on its 7 cut bonds. A gas is its own cluster. Those runs are PySCF's, all-electron and scalar-relativistic (X2C), with density fitting and no counterpoise correction. The functionals are in x2c-TZVPPall with added diffuse functions, and the VV10 and rVV10 terms are evaluated on densities that were converged without them. Whatever the cluster leaves out, such as most of a molecule's binding by dispersion, stays the hybrid's. As a test of the cut, the change from r²SCAN+rVV10 to HSE06-D3(BJ) in the barrier differs by 0.01 eV between cluster and slab, or 2% of that value. In six other cases, ωB97M-V's values on a cluster lay a mean 0.07 eV (6%) from its values on the whole slab in our DFT code, mostly binding more, and 0.19 eV (25%) for one adsorption.", "zero_point_terms": "They are harmonic, from the vibrations of 20 atoms at and around the reacting bonds, with all the others held. Each is for r²SCAN+rVV10's own states, and needn't suit a method whose value is between others. DFT's are from central differences of 0.03 Å, which soften the turning of an X–H, so that a free H₂'s or HF's reads up to about 200i cm⁻¹. "}, "known_errors": ["This sort of step missed our check against measurements. Against 4 measured apparent activation energies, of silanes with silica's OH and of water with Al–CH₃, with zero-point terms added, r²SCAN+rVV10 was off by 0.27 eV on average (31% of their mean size), and too low in 2. On the same structures the error was 0.26 eV (30%) in HSE06-D3(BJ), 0.28 eV (33%) in rev-vdW-DF2, 0.48 eV (56%) in RPBE. Of 5 differences over 0.3 eV between those cases, r²SCAN+rVV10 had the right sign in 3, and was off by 0.45 eV (55%) on average. One reference was measured in supercritical CO₂, and one is our slope through two measured rates. No barrier of a metal precursor, or on a nitride, was checked. As a rough test of energies, one molecule's ligand exchanges in r²SCAN+rVV10 released this share of a whole cycle's measured heat, which includes the film's condensation: 72% for Al₂O₃. These checks, and any counts of repeated searches, are from calculations in our DFT code, another code. On our DFT code's structures for 81 cases, VASP's barriers and energies differed from that code's by a mean 0.016 eV in r²SCAN+rVV10 (1.4% of their mean size), by 0.009 eV or less in HSE06-D3(BJ) and RPBE (under 1%), and by 0.031 eV in rev-vdW-DF2 (3%). In the 38 quickest of 64 cases that were repeated whole, r²SCAN+rVV10's values differed by a median 0.013 eV (1%). But three of those searches ended with another path or site, and had values up to fourfold, or 1.5 eV, apart.", "In 97 random steps of this kind, searched with one potential, a second search with twice the tries found a path more than 0.1 eV lower, or one with no barrier, in 16, where barriers averaged 0.9 eV. Three slower ones hadn't ended, and neither search can find a mechanism that wasn't among its routes.", "In our DFT code, a finer k-mesh moved barriers and reaction energies by under 0.01 eV on average (under 1%), and by 0.17 eV at most.", "Energies are electronic ones, extrapolated to no smearing, with no zero-point, thermal or entropy terms and no spin–orbit coupling. They hold for this slab and coverage, and the slab's size wasn't varied for this case."], "reacting_bonds": {"site_and_mechanism": "at the grafted Al, with the acid's other oxygen binding", "bonds_to_form": ["H128–C117", "Al112–O123"], "bonds_to_break": ["O124–H128", "Al112–C117"]}, "outcome": "One saddle was found on the path.", "values": [{"quantity": "barrier", "definition": "The energy of the saddle less that of the adsorbed complex. The path itself starts 0.15 eV above the latter, and no barrier between those two was calculated.", "eV": {"r²SCAN+rVV10": 0.34, "HSE06-D3(BJ)": 0.38, "rev-vdW-DF2": 0.33, "RPBE": 0.38, "ωB97M-V on a cluster": 0.48}, "agreement": "The slab's 3 methods with dispersion span 0.05 eV, or 15% of r²SCAN+rVV10's value.", "zero_point_term_to_add_eV": {"r²SCAN+rVV10": -0.11}}, {"quantity": "saddle's energy from the gas", "definition": "The energy of the saddle less that of the reactants apart. It's negative where the saddle lies below the gas's level.", "eV": {"r²SCAN+rVV10": -0.68, "HSE06-D3(BJ)": -0.62, "rev-vdW-DF2": -0.59, "RPBE": -0.03, "ωB97M-V on a cluster": -0.49}, "agreement": "The slab's 3 methods with dispersion agree on the sign, and span 0.09 eV, or 13% of r²SCAN+rVV10's value.", "zero_point_term_to_add_eV": {"r²SCAN+rVV10": -0.09}}, {"quantity": "reverse barrier", "definition": "The energy of the saddle less that of the path's end.", "eV": {"r²SCAN+rVV10": 1.54, "HSE06-D3(BJ)": 1.5, "rev-vdW-DF2": 1.51, "RPBE": 1.54, "ωB97M-V on a cluster": 1.72}, "agreement": "The slab's 3 methods with dispersion span 0.04 eV, or 3% of r²SCAN+rVV10's value.", "zero_point_term_to_add_eV": {"r²SCAN+rVV10": -0.07}}, {"quantity": "adsorption energy", "definition": "The energy of the adsorbed complex less that of the reactants apart. It's negative where the gas binds. The value includes a change of the surface's own, in which O105–Al112 parted. Only places near the reacting sites were searched.", "eV": {"r²SCAN+rVV10": -1.02, "HSE06-D3(BJ)": -1.0, "rev-vdW-DF2": -0.92, "RPBE": -0.41, "ωB97M-V on a cluster": -0.97}, "agreement": "The slab's 3 methods with dispersion agree on the sign, and span 0.10 eV, or 10% of r²SCAN+rVV10's value. RPBE, without dispersion, has the same sign as r²SCAN+rVV10.", "zero_point_term_to_add_eV": {"r²SCAN+rVV10": 0.02}}, {"quantity": "reaction energy", "definition": "The energy of the products apart less that of the reactants apart. It's negative where the step releases energy. The surface after was relaxed from this path's end, and may not be in its lowest form.", "eV": {"r²SCAN+rVV10": -2.05, "HSE06-D3(BJ)": -1.95, "rev-vdW-DF2": -1.95, "RPBE": -1.69, "ωB97M-V on a cluster": -2.03}, "agreement": "The slab's 3 methods with dispersion agree on the sign, and span 0.10 eV, or 5% of r²SCAN+rVV10's value. RPBE, without dispersion, has the same sign as r²SCAN+rVV10.", "zero_point_term_to_add_eV": {"r²SCAN+rVV10": -0.05}}, {"quantity": "reaction energy to the lowest product found", "definition": "The same equation's energy, to the lowest product of a separate search over sites and conformers, which a learned potential proposed and DFT relaxed. No path to that product was calculated. This case's series take this value. Its route or site, before it relaxed: at the grafted Al, with the molecule's hydrogen going straight to the Me. In it Al112 is bonded to O98, O124, O105 and C113; O124 is bonded to C122 and Al112. It's the lower of the two in r²SCAN+rVV10, but in RPBE the product of the plain reaction energy lies lower.", "eV": {"r²SCAN+rVV10": -2.11, "HSE06-D3(BJ)": -2.0, "rev-vdW-DF2": -2.01, "RPBE": -1.64}, "agreement": "The slab's 3 methods with dispersion agree on the sign, and span 0.11 eV, or 5% of r²SCAN+rVV10's value. RPBE, without dispersion, has the same sign as r²SCAN+rVV10."}, {"quantity": "reaction energy before anything leaves", "definition": "The energy of the path's end less that of the reactants apart.", "eV": {"r²SCAN+rVV10": -2.22, "HSE06-D3(BJ)": -2.12, "rev-vdW-DF2": -2.1, "RPBE": -1.56, "ωB97M-V on a cluster": -2.2}, "agreement": "The slab's 3 methods with dispersion agree on the sign, and span 0.12 eV, or 5% of r²SCAN+rVV10's value. RPBE, without dispersion, has the same sign as r²SCAN+rVV10.", "zero_point_term_to_add_eV": {"r²SCAN+rVV10": -0.03}}, {"quantity": "desorption energy of what leaves", "definition": "The energy of the products apart less that of the path's end. It includes the surface's relaxation afterwards, and no barrier to it was searched for.", "eV": {"r²SCAN+rVV10": 0.16, "HSE06-D3(BJ)": 0.17, "rev-vdW-DF2": 0.15, "RPBE": -0.12, "ωB97M-V on a cluster": 0.17}, "agreement": "The slab's 3 methods with dispersion agree on the sign, and span 0.02 eV, or 13% of r²SCAN+rVV10's value. RPBE, without dispersion, has the opposite sign to r²SCAN+rVV10.", "zero_point_term_to_add_eV": {"r²SCAN+rVV10": -0.02}}], "rate_constants": {"about": "log₁₀ of rates in s⁻¹ over one saddle at one site, by harmonic transition-state theory. Each takes its method's energies, and r²SCAN+rVV10's quantum vibrations of the atoms that the zero-point terms cover, with those under 50 cm⁻¹ raised to that. The spread is that of the methods with dispersion. It isn't the whole error, since tunnelling, other paths, anharmonic motion and the other atoms' entropy are left out. None is given where a barrier is too low for the theory, or from a molecule that the method binds by under 3kT. They haven't been checked against measurements, and aren't rates of growth or etching.", "tables": [{"of": "From the adsorbed complex over the saddle. The molecule can desorb instead, so this doesn't rank gases by how readily they react.", "rates": [{"celsius": 100, "log10_per_second": {"r²SCAN+rVV10": 10.0, "HSE06-D3(BJ)": 9.5, "rev-vdW-DF2": 10.2, "RPBE": 9.4, "ωB97M-V on a cluster": 8.1}, "spread_in_decades": 2.1}, {"celsius": 200, "log10_per_second": {"r²SCAN+rVV10": 10.8, "HSE06-D3(BJ)": 10.3, "rev-vdW-DF2": 10.9, "RPBE": 10.3, "ωB97M-V on a cluster": 9.2}, "spread_in_decades": 1.7}, {"celsius": 300, "log10_per_second": {"r²SCAN+rVV10": 11.2, "HSE06-D3(BJ)": 10.9, "rev-vdW-DF2": 11.3, "RPBE": 10.9, "ωB97M-V on a cluster": 10.0}, "spread_in_decades": 1.3}, {"celsius": 400, "log10_per_second": {"r²SCAN+rVV10": 11.6, "HSE06-D3(BJ)": 11.3, "rev-vdW-DF2": 11.7, "RPBE": 11.2, "ωB97M-V on a cluster": 10.5}, "spread_in_decades": 1.2}]}, {"of": "Backwards from the path's end over the saddle. The molecule can desorb instead, so this doesn't rank gases by how readily they react.", "rates": [{"celsius": 100, "log10_per_second": {"r²SCAN+rVV10": -9.1, "HSE06-D3(BJ)": -8.6, "rev-vdW-DF2": -8.8, "RPBE": null, "ωB97M-V on a cluster": -11.5}, "spread_in_decades": 2.9}, {"celsius": 200, "log10_per_second": {"r²SCAN+rVV10": -5.1, "HSE06-D3(BJ)": -4.7, "rev-vdW-DF2": -4.8, "RPBE": null, "ωB97M-V on a cluster": -7.0}, "spread_in_decades": 2.3}, {"celsius": 300, "log10_per_second": {"r²SCAN+rVV10": null, "HSE06-D3(BJ)": -2.1, "rev-vdW-DF2": null, "RPBE": null, "ωB97M-V on a cluster": null}}]}]}, "notes": ["In the potential, 1 of the 39 paths that were found reached the product with no saddle.", "HSE06-D3(BJ)'s exact exchange is on VASP's coarser grid (PRECFOCK = Fast). "], "states": {"about": "All of these are r²SCAN+rVV10's, unless a key names another method. An atom's number is its place in the cell, and a bonded neighbour is any atom within about 1.3 times the sum of the covalent radii, which at a saddle can be a mere contact. Energies count from the surface before the step, with any arriving gas far away. An imaginary wavenumber is from DFT's curvature along a direction that the optimiser's model gave, so its size is roughly a lower limit. A slab's gap and edges are those of the whole thin slab at its k-points, surface states and underside included, so they aren't the material's own. Where a molecule has no bound empty level, its LUMO is a state of its box. The dipole is the whole cell's, and is positive where its positive end is on top. Bader's charges are from VASP's smooth valence density, in basins that critic2 found, and in tests lay up to 0.23 e from those of our DFT code (about 6% of Si's, and 10% of H's). ", "in_order": [{"state": "the surface before the step", "is": "a minimum", "lengths_Å": {"Al112–C117": 1.96}, "bonded_neighbours_Å": {"Al112": "O98 1.75, O105 1.99, C113 1.96, C117 1.96", "C117": "H118 1.10, H120 1.10, H119 1.10, Al112 1.96"}, "bader_charges_e": {"Al112": 2.37, "C117": -0.7}, "gap_eV": {"r²SCAN+rVV10": 5.11, "HSE06-D3(BJ)": 5.94}, "band_edges_from_the_vacuum_eV": {"r²SCAN+rVV10": {"highest_filled": -6.67, "lowest_empty": -1.56}, "HSE06-D3(BJ)": {"highest_filled": -7.31, "lowest_empty": -1.37}}, "dipole_e_Å": -0.08}, {"state": "the arriving gas", "is": "a molecule of C₂H₄O₂", "lengths_Å": {"O124–H128": 0.97}, "bonded_neighbours_Å": {"O123": "C122 1.20", "O124": "H128 0.97, C122 1.36", "H128": "O124 0.97"}, "bader_charges_e": {"O123": -1.21, "O124": -1.2, "H128": 0.65}, "homo_lumo_gap_eV": {"r²SCAN+rVV10": 6.02, "HSE06-D3(BJ)": 7.21}}, {"state": "the adsorbed complex", "is": "a minimum off the path, the lowest that was found with the gas whole, which may lie at another site", "energy_eV": -1.02, "lengths_Å": {"O124–H128": 1.02, "O123–Al112": 1.92, "H128–O98": 1.6}, "bonded_neighbours_Å": {"O98": "Si74 1.61, Al112 1.79", "Al112": "O98 1.79, O123 1.92, C117 1.96, C113 1.96", "O123": "C122 1.25, Al112 1.92", "O124": "H128 1.02, C122 1.31", "H128": "O124 1.02"}, "bader_charges_e": {"O98": -1.62, "Al112": 2.37, "O123": -1.31, "O124": -1.25, "H128": 0.69, "sum over the atoms from the gas": -0.03}, "gap_eV": {"r²SCAN+rVV10": 4.3, "HSE06-D3(BJ)": 5.39}, "dipole_e_Å": 0.35, "other_bonds_since_the_reactants": "O105–Al112 parted"}, {"state": "the path's start", "is": "a minimum", "energy_eV": -0.87, "lengths_Å": {"H128–C117": 1.96, "Al112–O123": 1.91, "O124–H128": 0.99, "Al112–C117": 1.99}, "other_bonds_since_the_reactants": "O105–Al112 parted"}, {"state": "the saddle", "is": "a saddle", "energy_eV": -0.68, "lengths_Å": {"H128–C117": 1.45, "Al112–O123": 1.87, "O124–H128": 1.19, "Al112–C117": 2.08}, "angles_deg": {"O124–H128–C117": 170, "Al112–C117–H128": 73, "C117–Al112–O123": 107}, "imaginary_wavenumber_per_cm": 819, "bonded_neighbours_Å": {"Al112": "O98 1.72, O123 1.87, C113 1.94, C117 2.08", "C117": "H118 1.09, H119 1.09, H120 1.10, Al112 2.08", "O123": "C122 1.27, Al112 1.87", "O124": "H128 1.19, C122 1.28", "H128": "O124 1.19"}, "bader_charges_e": {"Al112": 2.39, "C117": -0.69, "O123": -1.34, "O124": -1.2, "H128": 0.51}, "gap_eV": {"r²SCAN+rVV10": 4.91, "HSE06-D3(BJ)": 6.03}, "dipole_e_Å": 0.39, "other_bonds_since_the_reactants": "O105–Al112 parted"}, {"state": "the path's end", "is": "a minimum", "energy_eV": -2.22, "lengths_Å": {"H128–C117": 1.09, "Al112–O123": 1.89, "O124–H128": 2.87, "Al112–C117": 3.92}, "bonded_neighbours_Å": {"Al112": "O98 1.72, O123 1.89, O124 2.02, O106 2.23, C113 1.94, C122 2.31", "C117": "H128 1.09, H119 1.09, H118 1.09, H120 1.09", "O123": "C122 1.30, Al112 1.89", "O124": "C122 1.25, Al112 2.02", "H128": "C117 1.09"}, "bader_charges_e": {"Al112": 2.43, "C117": 0.04, "O123": -1.34, "O124": -1.28, "H128": 0.05}, "gap_eV": {"r²SCAN+rVV10": 5.47, "HSE06-D3(BJ)": 6.59}, "dipole_e_Å": 0.19, "other_bonds_since_the_reactants": "O106–Al112 and Al112–O124 formed, and O105–Al112 parted"}, {"state": "the surface after the step", "is": "a minimum", "lengths_Å": {"Al112–O123": 1.89}, "bonded_neighbours_Å": {"Al112": "O98 1.72, O123 1.89, O124 2.02, O106 2.22, C113 1.94, C122 2.31", "O123": "C122 1.30, Al112 1.89", "O124": "C122 1.25, Al112 2.02"}, "bader_charges_e": {"Al112": 2.43, "O123": -1.33, "O124": -1.28}, "gap_eV": {"r²SCAN+rVV10": 5.46, "HSE06-D3(BJ)": 6.57}, "band_edges_from_the_vacuum_eV": {"r²SCAN+rVV10": {"highest_filled": -7.07, "lowest_empty": -1.61}, "HSE06-D3(BJ)": {"highest_filled": -7.78, "lowest_empty": -1.2}}, "dipole_e_Å": 0.18, "other_bonds_since_the_reactants": "O106–Al112 and Al112–O124 formed, and O105–Al112 parted"}, {"state": "the leaving gas", "is": "a molecule of CH₄", "lengths_Å": {"H128–C117": 1.09}, "bonded_neighbours_Å": {"C117": "H119 1.09, H118 1.09, H128 1.09, H120 1.09", "H128": "C117 1.09"}, "bader_charges_e": {"C117": 0.03, "H128": -0.03}, "homo_lumo_gap_eV": {"r²SCAN+rVV10": 9.67, "HSE06-D3(BJ)": 10.15}}]}, "structures": {"about": "Positions in Å of the reacting groups and the atoms that hold them, with the vacuum along +z. The slab is periodic in its plane, so two bonded atoms may be printed a cell apart. The minima and saddles are r²SCAN+rVV10's.", "the path's start": "O98 1.24 11.32 13.79; O106 0.97 14.75 14.21; Al112 0.74 11.06 15.44; C113 1.47 12.38 16.68; C117 0.86 9.12 15.89; H118 0.58 8.80 16.90; H119 0.44 8.40 15.17; H120 1.94 8.93 15.83; C121 -3.48 11.39 15.60; C122 -2.12 10.80 15.61; O123 -1.11 11.48 15.33; O124 -2.05 9.55 15.96; H125 -3.54 12.20 14.87; H126 -3.66 11.82 16.59; H127 -4.23 10.62 15.42; H128 -1.09 9.28 15.95", "the saddle": "O98 1.14 11.26 13.83; O106 1.10 14.77 14.26; Al112 0.44 11.17 15.39; C113 1.33 12.13 16.82; C117 0.26 9.13 15.76; H118 0.09 8.63 16.72; H119 0.03 8.43 14.95; H120 1.36 9.23 15.71; C121 -3.68 11.80 15.42; C122 -2.34 11.17 15.51; O123 -1.30 11.85 15.25; O124 -2.24 9.94 15.86; H125 -3.92 11.98 14.37; H126 -3.67 12.77 15.91; H127 -4.45 11.15 15.85; H128 -1.08 9.69 15.81", "the path's end": "O98 1.29 11.55 13.68; O106 1.31 14.51 14.18; Al112 0.98 12.49 15.07; C113 2.32 12.95 16.41; C117 2.21 8.83 15.78; H118 2.06 8.53 16.82; H119 2.92 8.16 15.29; H120 2.60 9.85 15.76; C121 -2.59 11.71 16.08; C122 -1.16 11.97 15.78; O123 -0.80 13.10 15.24; O124 -0.23 11.16 15.98; H125 -3.11 11.55 15.12; H126 -3.04 12.57 16.56; H127 -2.70 10.81 16.69; H128 1.25 8.81 15.26"}, "run_times": ["search for the lowest product with the learned potential PET-MAD and D3(BJ), 2 runs (125 to 128 atoms): 540 to 918 s each on 16 vCPUs (AMD EPYC).", "first guesses at the step's saddles with the learned potential PET-MAD and D3(BJ), 2 runs (125 to 128 atoms): 517 to 530 s each on 16 vCPUs (AMD EPYC).", "relaxations with a learned potential, and not DFT, 3 runs (120 to 128 atoms): 24 to 61 s each on one shared H100.", "checks of the proposed structures with the learned potential PET-MAD and D3(BJ), 3 runs (125 to 128 atoms): 47 to 376 s each on 8 vCPUs (AMD EPYC, Intel Xeon).", "search for the step's paths with the learned potential PET-MAD and D3(BJ) (128 atoms): 9,990 s on 16 vCPUs (AMD EPYC).", "searches for saddles and their ends with a learned potential, and not DFT, 3 runs (128 atoms): 31 to 182 s each on one shared H100.", "single points of a molecule or a capped cluster in HSE06-D3(BJ), ωB97M-V, r²SCAN+rVV10, in a triple-zeta basis, in PySCF, 3 runs (5 to 23 atoms): 14 to 146 s each on 8 vCPUs (AMD EPYC).", "single points of a molecule or a capped cluster in HSE06-D3(BJ), ωB97M-V, r²SCAN+rVV10, in a triple-zeta basis, in PySCF, 4 runs (26 to 31 atoms): 194 to 225 s each on 16 vCPUs (AMD EPYC, Intel Xeon)."]}